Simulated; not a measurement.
{"formula": "BaSb2O4", "space_group": "C2/m", "property": "vacancy", "of": {"defect": "Ba vacancy", "charge": 0}, "method": {"name": "r²SCAN+rVV10 supercell, relaxed in a fixed cell", "program": "dft", "known_error": "In 25 pure metals the vacancy's energy was 0.3 eV from the measured one on average and up to 1.1 eV off, and five vacancies other than O's in compounds with a gap were 0.2 to 1.1 eV too low; no alloy or metallic compound was checked, and of magnetic compounds only two oxides, whose O vacancies were 0.3 and 0.9 eV too high."}, "notes": ["Only the neutral defect was calculated, though in a crystal with a gap a charged one may cost less.", "The values leave out spin–orbit coupling.", "The remaining notes are on the crystal's structure and ground state.", "The gap in r²SCAN+rVV10 is typically 20 to 30% too narrow, by our tests."], "structure": {"cell": {"a": 19.616, "b": 4.231, "c": 7, "beta": 95.86}, "sites": [["Ba", "4i", 0.2485, 0, 0.2486], ["Sb", "4i", 0.0901, 0, 0.7978], ["Sb", "4i", 0.4104, 0, 0.5788], ["O", "4i", 0.0959, 0, 0.5105], ["O", "4i", 0.185, 0, 0.8947], ["O", "4i", 0.3153, 0, 0.6173], ["O", "4i", 0.398, 0, 0.2879]], "relaxed_in": "r²SCAN+rVV10", "starting_structure": "a guess, made by putting other elements into another crystal's structure, and relaxing or resizing it with learned potentials"}, "values": {"formation_energy_with_its_atom_put_in_its_element_eV": null, "element_as": null, "change_of_net_moment_muB": null}, "ground_state": {"method": "r²SCAN+rVV10", "program": "dft", "energy_above_hull_meV_per_atom": 7, "magnetic_order": "none"}, "notes_on_the_results": {"notes": ["Its energy isn't settled. Of the 55 atoms over 5.0 Å away, it moves 5 by more than the 0.5 Å that is allowed. The largest such move is Sb's 0.77 Å, so the supercell may be too small for it, or the crystal unstable. In a supercell of 84 atoms that repeats every 12.7 Å, the calculation gave 9.61 eV for the vacancy, against bcc Ba (space group Im-3m). A lone vacancy's energy in this crystal may be very different, so nothing here counts as a value. A learned potential (PET-OMat) gave DFT its first guess. Four further starting structures for DFT had a new bond between two of the vacancy's anions. Those gave no clearly lower form."]}, "run_times": {"this_property": ["The learned potential PET-OMat, relaxations of a supercell with a vacancy (83 atoms, 1 defect position): 88 s on 16 vCPUs (Intel Xeon).", "r²SCAN+rVV10 relaxation in a fixed cell, 7 runs (4 k-points): from 50 s (84 atoms, 8 steps) to 2.6 min (83 atoms, 19 steps) on 16 vCPUs (Intel Xeon), summing to 11 min.", "r²SCAN+rVV10 single point, 15 runs: from 11 s (83 atoms, 4 k-points) to 80 s (83 atoms, 4 k-points, spin-polarised) on 16 vCPUs, summing to 11 min.", "r²SCAN+rVV10 single point (14 atoms, 24 k-points): 12 s on 4 vCPUs (Intel Xeon).", "Together these used 6.2 vCPU-hours.", "Its runs, timed or not, include those on the perfect crystal, but not any shared ones behind its element's energy."]}}